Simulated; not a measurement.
{"formula": "C2H8NNaO6P2", "space_group": "P-1", "property": "relaxed structure and formation energy", "method": {"name": "r²SCAN+rVV10", "program": "dft", "known_error": "On molecular and organic crystals with hydrogen in our tests, none with a Hubbard U, it put 14 formation energies 0.1 eV per atom below their measured enthalpies, and made volumes 5% too small, on average. Its competing phases and elements may have used any of our builds. Put on one zero, their energies agreed within 0.13 meV per atom in nine of ten, but about one magnetic run in fifty ended in another state."}, "notes": ["The hull is built from a list of measured and predicted phases of these elements, in the same method. Most of those were relaxed by a learned potential and then loosely by DFT, which in a few left the potential's cell as it was.", "The formation energy leaves out zero-point energy, which matters with so much hydrogen, and in our tests those of compounds rich in N–H bonds lay 0.06 to 0.19 eV per atom below their measured enthalpies.", "An organic compound can lie far above the hull and still keep, since its bonds change only over high barriers.", "The groups are judged by their atoms' distances, and leave out bonds to metals.", "A label such as C1 counts that element's sites, in the structure's order.", "Our list of phases has no other structure of this formula, so none was compared.", "The gap in r²SCAN+rVV10 is typically 20 to 30% too narrow, by our tests."], "structure": {"cell": {"a": 5.502, "b": 7.965, "c": 8.99, "alpha": 98.56, "beta": 101.96, "gamma": 101.45}, "sites": [["Na", "2i", 0.0506, 0.3711, 0.3499], ["C", "2i", 0.2536, 0.1966, 0.7687], ["C", "2i", 0.3002, 0.2928, 0.9362], ["P", "2i", 0.3483, 0.9878, 0.7675], ["P", "2i", 0.4044, 0.3437, 0.6532], ["O", "2i", 0.1703, 0.8855, 0.8591], ["O", "2i", 0.2413, 0.4721, 0.6332], ["O", "2i", 0.2728, 0.8823, 0.6045], ["O", "2i", 0.3138, 0.5941, 0.2754], ["O", "2i", 0.3485, 0.2223, 0.4852], ["O", "2i", 0.3742, 0.9749, 0.1481], ["N", "2i", 0.028, 0.844, 0.3009], ["H", "2i", 0.0824, 0.8962, 0.4183], ["H", "2i", 0.0983, 0.7314, 0.289], ["H", "2i", 0.1316, 0.9254, 0.2441], ["H", "2i", 0.23, 0.4118, 0.9389], ["H", "2i", 0.2014, 0.2111, 1.0031], ["H", "2i", 0.2473, 0.9162, 0.9757], ["H", "2i", 0.4998, 0.188, 0.4549], ["H", "2i", 0.5033, 0.328, 0.9927]], "relaxed_in": "r²SCAN+rVV10", "before_relaxation": {"source": "a measured one from the Crystallography Open Database", "space_group": "P-1", "cell": {"a": 5.537, "b": 8.106, "c": 9.111, "alpha": 98.09, "beta": 102.08, "gamma": 101.5}, "sites": [["Na", "2i", 0.0425, 0.3735, 0.3437], ["C", "2i", 0.2636, 0.202, 0.7643], ["C", "2i", 0.2998, 0.3029, 0.9283], ["P", "2i", 0.3482, 0.9878, 0.7627], ["P", "2i", 0.4056, 0.3408, 0.6498], ["O", "2i", 0.1769, 0.897, 0.8623], ["O", "2i", 0.2415, 0.4757, 0.6325], ["O", "2i", 0.2881, 0.8905, 0.6071], ["O", "2i", 0.3119, 0.5856, 0.2793], ["O", "2i", 0.3347, 0.2225, 0.4846], ["O", "2i", 0.3717, 0.9631, 0.1436], ["N", "2i", 0.0181, 0.8449, 0.2991], ["H", "2i", 0.0587, 0.927, 0.3788], ["H", "2i", 0.0665, 0.7548, 0.3272], ["H", "2i", 0.0956, 0.8769, 0.2308], ["H", "2i", 0.2039, 0.3924, 0.9235], ["H", "2i", 0.2412, 0.2283, 0.9934], ["H", "2i", 0.2609, 0.9116, 0.9513], ["H", "2i", 0.4652, 0.2083, 0.461], ["H", "2i", 0.4791, 0.3584, 0.9708]]}}, "values": {"formation_energy_eV_per_atom": -1.193, "energy_above_hull_meV_per_atom": 82, "cohesive_energy_eV_per_atom": 4.4, "band_gap_eV": 6.08, "gap_is_direct": false, "least_direct_gap_eV": 6.11, "density_g_per_cm3": 2.04, "volume_Å3_per_atom": 9.26, "magnetic_order": "none", "covalent_groups_of_non_metals_per_formula_unit": {"C2H8NO6P2": 1}, "dimensions_of_bonding": 2, "is_polar": false, "nearest_neighbours_Å": {"O–H": 1.0, "N–H": 1.03, "C–H": 1.09, "C–N": 1.5, "P–O": 1.5, "Na–O": 2.24}, "neighbours": {"Na": "6 O at 2.24 to 2.56 Å", "C1": "1 N at 1.50 Å, 1 C at 1.53 Å (N–C–C 107°) and 2 P at 1.84 and 1.86 Å", "C2": "3 H at 1.09 Å and 1 C at 1.53 Å", "P1 and P2": "3 O at 1.50 to 1.60 Å and 1 C at 1.84 to 1.86 Å", "O1 and O5": "1 H at 1.00 to 1.02 Å, 1 P at 1.59 to 1.60 Å and 1 Na at 2.44 to 2.47 Å", "O2": "1 P at 1.50 Å and 2 Na at 2.24 and 2.49 Å", "O3 and O4": "1 P at 1.50 to 1.51 Å and 1 Na at 2.33 to 2.56 Å", "O6": "1 P at 1.51 Å", "N": "3 H (1 at 1.03 and 2 at 1.04 Å) and 1 C at 1.50 Å", "H1 and H2": "1 N at 1.03 to 1.04 Å, facing 1 O at 1.78 to 1.81 Å (N–H···O 145 to 161°)", "H3": "1 N at 1.04 Å, facing 1 O at 1.75 Å (N–H···O 152°)", "H4, H5 and H8": "1 C at 1.09 Å", "H6 and H7": "1 O at 1.00 to 1.02 Å, facing 1 O at 1.52 to 1.62 Å (O–H···O 175 to 176°)"}, "shortest_distances_of_other_pairs_Å": {"Na–Na": 3.35}, "lowest_mixture_of_other_formulas": [{"formula": "(NH4)4P4O12", "space_group": "Cmce", "share_of_atoms": 0.45, "formation_energy_eV_per_atom": -1.334, "structure_is_from": "the Materials Project"}, {"formula": "CH4", "space_group": "I-43m", "share_of_atoms": 0.25, "formation_energy_eV_per_atom": -0.258, "structure_is_from": "the Materials Project"}, {"formula": "NaPO3", "space_group": "P-1", "share_of_atoms": 0.25, "formation_energy_eV_per_atom": -2.44, "structure_is_from": "the Materials Project"}, {"formula": "C", "share_of_atoms": 0.05}], "energy_above_that_mixture_meV_per_atom": 82}, "measured": ["Measured at 298 K: a = 5.537 Å, b = 8.106 Å, c = 9.111 Å, α = 98.09°, β = 102.08° and γ = 101.50° (Rukiah and Assaad, Acta Crystallographica C, 2013; COD 2019096). The relaxed volume is 3.8% smaller. In the measured cell, the relaxed fractional coordinates put every atom but H within 0.12 Å of its measured place, and every H within 0.48 Å. A measured place of H is often rough, above all where it was found with X-rays, which hardly see H and put it too near the atom that it is bonded to. One C atom's nearest P in the measured crystal lies at 1.81 Å, and in the relaxed one those two lie 1.86 Å apart. Either the calculation or the measurement may be at fault, since published coordinates are often much less sure than the cell.", "Measured: volume 9.62 Å³/atom (298 K, diffraction)."], "notes_on_the_results": {"notes": ["DFT reaches this structure both by itself and after a learned potential has taken the relaxation's first steps. No distortion of lower symmetry was looked for, except any that an order of spins or orbitals brings, so the crystal may be unstable against one.", "Through its 6 O, Na shares edges with 1 Na and 2 P, and corners with 2 P. Through its 3 O, P1 shares an edge with 1 Na. Through its 3 O, P2 shares an edge with 1 Na, and corners with 2 Na. That count leaves out C and N.", "The strongest bonds, judged by their lengths, form layers, and the shortest contact between those is O–H at 1.52 Å. Between atoms other than H it is O–O at 2.54 Å.", "The formation energy is relative to bcc Na, graphite, black P (measured enthalpies usually start from red P or else from white P, which lies higher), O₂ molecules, N₂ molecules and H₂ molecules.", "The relaxed crystal is itself among the listed phases, and the Materials Project or the COD lists a sample in its space group.", "No moments survive from a start with parallel spins.", "The band gap is indirect, from the zone-boundary point k = (0, 0, 0.5) to Γ. The least direct gap lies at Γ. Here k is in the reciprocal axes of the conventional cell."]}, "run_times": {"relaxation_and_ground_state": ["The learned potential PET-MAD, first guess at the structure, which DFT may not use (40 atoms): 25 s on 4 vCPUs (AMD EPYC).", "r²SCAN+rVV10 single point, 2 runs (40 atoms, spin-polarised): 11 s (24 k-points) and 12 s (32 k-points) on 16 vCPUs (AMD EPYC).", "r²SCAN+rVV10 relaxation, 4 runs (40 atoms): from 13 s (16 k-points, 8 steps) to 35 s (32 k-points, 12 steps) on 16 vCPUs (AMD EPYC), summing to 84 s.", "r²SCAN+rVV10 single point with band energies, 2 runs (40 atoms, 24 k-points): 7 s (bands at 15 k-points) and 17 s (bands at 112 k-points) on 16 vCPUs (AMD EPYC).", "Together these used 37 vCPU-minutes."]}}